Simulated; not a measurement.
{"series": "Ions by the loss of OMe from Ge(OMe)X, in the gas", "what_changes": "the ligand X", "about": "These values are gathered from the members' own records, and the series may have further members that aren't given here. A pair of members is compared in the methods that have both. The methods disagree on it if two put it in opposite orders, each by more than any stated margin, and it's otherwise too close to tell if one is within that margin. Signs are counted likewise. A percentage is null where the mean size is within the margin. Agreement between methods doesn't show that they're right.", "quantities": [{"quantity": "the threshold at 0 K of dissociative attachment, with the electron on what is lost, in eV", "methods_and_checks": ["A threshold is the least energy that an electron has to bring for the parts at rest, with no barrier or resonance calculated, and a negative one means that the step gives out energy. Single points in PySCF, in a triple-zeta basis with diffuse functions (quadruple zeta for CCSD(T)), on ωB97X-D3(BJ) structures, with a shared spin–orbit shift and, unless the value is vertical, zero-point energy. A member may never have been made. Each ion has the lowest form that any start reached. Other isomers weren't searched for, and may lie lower. Thresholds of attachment aren't checked against measurements."], "members": [{"member": "e⁻ + GeH(OMe) → GeH + OCH3⁻ (X = H)", "ωB97M-V": 2.26, "PBE0-D3(BJ)": 2.23, "r²SCAN-D4": 2.24, "B2GP-PLYP-D3(BJ)": 2.33, "CCSD(T)": 2.29}, {"member": "e⁻ + GeMe(OMe) → GeMe + OCH3⁻ (X = Me)", "ωB97M-V": 2.35, "PBE0-D3(BJ)": 2.31, "r²SCAN-D4": 2.32, "B2GP-PLYP-D3(BJ)": 2.42, "CCSD(T)": 2.4}, {"member": "e⁻ + GeCl(OMe) → GeCl + OCH3⁻ (X = Cl)", "ωB97M-V": 2.41, "PBE0-D3(BJ)": 2.37, "r²SCAN-D4": 2.38, "B2GP-PLYP-D3(BJ)": 2.48, "CCSD(T)": 2.46}, {"member": "e⁻ + Ge(OMe)2 → Ge(OMe) + OCH3⁻ (X = OMe, methoxo)", "ωB97M-V": 2.45, "PBE0-D3(BJ)": 2.39, "r²SCAN-D4": 2.39, "B2GP-PLYP-D3(BJ)": 2.5, "CCSD(T)": 2.5}], "agreement": {"margin": 0.05, "all methods": {"on_each_member's_sign": {"agree": 4, "disagree": 0}, "on_each_pair's_order": {"agree": 5, "disagree": 0, "too_close_to_tell": 1}}, "PBE0-D3(BJ) against ωB97M-V": {"on_each_member's_sign": {"agree": 4, "disagree": 0}, "on_each_pair's_order": {"agree": 5, "disagree": 0, "too_close_to_tell": 1}, "mean_difference": -0.0425, "mean_absolute_difference_as_percent_of_the_mean_size": 1.8, "mean_absolute_difference_in_changes_between_members_as_percent_of_their_mean_size": 14.3}, "r²SCAN-D4 against ωB97M-V": {"on_each_member's_sign": {"agree": 4, "disagree": 0}, "on_each_pair's_order": {"agree": 5, "disagree": 0, "too_close_to_tell": 1}, "mean_difference": -0.035, "mean_absolute_difference_as_percent_of_the_mean_size": 1.5, "mean_absolute_difference_in_changes_between_members_as_percent_of_their_mean_size": 19.0}, "B2GP-PLYP-D3(BJ) against ωB97M-V": {"on_each_member's_sign": {"agree": 4, "disagree": 0}, "on_each_pair's_order": {"agree": 5, "disagree": 0, "too_close_to_tell": 1}, "mean_difference": 0.065, "mean_absolute_difference_as_percent_of_the_mean_size": 2.7, "mean_absolute_difference_in_changes_between_members_as_percent_of_their_mean_size": 9.5}, "CCSD(T) against ωB97M-V": {"on_each_member's_sign": {"agree": 4, "disagree": 0}, "on_each_pair's_order": {"agree": 5, "disagree": 0, "too_close_to_tell": 1}, "mean_difference": 0.045, "mean_absolute_difference_as_percent_of_the_mean_size": 1.9, "mean_absolute_difference_in_changes_between_members_as_percent_of_their_mean_size": 9.5}}}, {"quantity": "the threshold at 0 K of dissociative ionisation, in eV", "methods_and_checks": ["A threshold is the least energy that an electron has to bring for the parts at rest, with no barrier or resonance calculated, and a negative one means that the step gives out energy. Single points in PySCF, in a triple-zeta basis with diffuse functions (quadruple zeta for CCSD(T)), on ωB97X-D3(BJ) structures, with a shared spin–orbit shift and, unless the value is vertical, zero-point energy. A member may never have been made. Each ion has the lowest form that any start reached. Other isomers weren't searched for, and may lie lower. The check that follows covers only the members that are marked as within it. On 16 measured thresholds of dissociative ionisation (of halomethanes, three hydrides and three carbonyls), ωB97M-V is off by a mean of 0.25 eV (2.1%), which passes the limit of 3% that was set beforehand, as do its trends."], "members": [{"member": "e⁻ + GeH(OMe) → GeH⁺ + OCH3 + 2 e⁻ (X = H)", "ωB97M-V": 11.4, "PBE0-D3(BJ)": 11.45, "r²SCAN-D4": 11.62, "B2GP-PLYP-D3(BJ)": 11.56, "CCSD(T)": 11.6}, {"member": "e⁻ + GeMe(OMe) → GeMe⁺ + OCH3 + 2 e⁻ (X = Me)", "ωB97M-V": 10.71, "PBE0-D3(BJ)": 10.7, "r²SCAN-D4": 10.83, "B2GP-PLYP-D3(BJ)": 10.87, "CCSD(T)": 10.95}, {"member": "e⁻ + GeCl(OMe) → GeCl⁺ + OCH3 + 2 e⁻ (X = Cl)", "ωB97M-V": 11.18, "PBE0-D3(BJ)": 11.17, "r²SCAN-D4": 11.25, "B2GP-PLYP-D3(BJ)": 11.32, "CCSD(T)": 11.37}, {"member": "e⁻ + Ge(OMe)2 → Ge(OMe)⁺ + OCH3 + 2 e⁻ (X = OMe, methoxo)", "ωB97M-V": 10.32, "PBE0-D3(BJ)": 10.3, "r²SCAN-D4": 10.34, "B2GP-PLYP-D3(BJ)": 10.41, "CCSD(T)": 10.5}], "agreement": {"margin": 0.05, "all methods": {"on_each_member's_sign": {"agree": 4, "disagree": 0}, "on_each_pair's_order": {"agree": 6, "disagree": 0}}, "PBE0-D3(BJ) against ωB97M-V": {"on_each_member's_sign": {"agree": 4, "disagree": 0}, "on_each_pair's_order": {"agree": 6, "disagree": 0}, "mean_difference": 0.0025, "mean_absolute_difference_as_percent_of_the_mean_size": 0.2, "mean_absolute_difference_in_changes_between_members_as_percent_of_their_mean_size": 5.7}, "r²SCAN-D4 against ωB97M-V": {"on_each_member's_sign": {"agree": 4, "disagree": 0}, "on_each_pair's_order": {"agree": 6, "disagree": 0}, "mean_difference": 0.107, "mean_absolute_difference_as_percent_of_the_mean_size": 1.0, "mean_absolute_difference_in_changes_between_members_as_percent_of_their_mean_size": 17.5}, "B2GP-PLYP-D3(BJ) against ωB97M-V": {"on_each_member's_sign": {"agree": 4, "disagree": 0}, "on_each_pair's_order": {"agree": 6, "disagree": 0}, "mean_difference": 0.137, "mean_absolute_difference_as_percent_of_the_mean_size": 1.3, "mean_absolute_difference_in_changes_between_members_as_percent_of_their_mean_size": 6.2}, "CCSD(T) against ωB97M-V": {"on_each_member's_sign": {"agree": 4, "disagree": 0}, "on_each_pair's_order": {"agree": 6, "disagree": 0}, "mean_difference": 0.202, "mean_absolute_difference_as_percent_of_the_mean_size": 1.9, "mean_absolute_difference_in_changes_between_members_as_percent_of_their_mean_size": 5.1}}}, {"quantity": "the threshold at 0 K of dissociative attachment, with the electron on what remains, in eV", "methods_and_checks": ["A threshold is the least energy that an electron has to bring for the parts at rest, with no barrier or resonance calculated, and a negative one means that the step gives out energy. Single points in PySCF, in a triple-zeta basis with diffuse functions (quadruple zeta for CCSD(T)), on ωB97X-D3(BJ) structures, with a shared spin–orbit shift and, unless the value is vertical, zero-point energy. A member may never have been made. Each ion has the lowest form that any start reached. Other isomers weren't searched for, and may lie lower. Thresholds of attachment aren't checked against measurements."], "members": [{"member": "e⁻ + GeH(OMe) → GeH⁻ + OCH3 (X = H)", "ωB97M-V": 2.66, "PBE0-D3(BJ)": 2.39, "r²SCAN-D4": 2.27, "B2GP-PLYP-D3(BJ)": 2.75, "CCSD(T)": 2.68}, {"member": "e⁻ + GeMe(OMe) → GeMe⁻ + OCH3 (X = Me)", "ωB97M-V": 3.1, "PBE0-D3(BJ)": 2.83, "r²SCAN-D4": 2.74, "B2GP-PLYP-D3(BJ)": 3.17, "CCSD(T)": 3.12}, {"member": "e⁻ + GeCl(OMe) → GeCl⁻ + OCH3 (X = Cl)", "ωB97M-V": 2.65, "PBE0-D3(BJ)": 2.42, "r²SCAN-D4": 2.37, "B2GP-PLYP-D3(BJ)": 2.74, "CCSD(T)": 2.7}, {"member": "e⁻ + Ge(OMe)2 → Ge(OMe)⁻ + OCH3 (X = OMe, methoxo)", "ωB97M-V": 3.3, "PBE0-D3(BJ)": 3.01, "r²SCAN-D4": 2.96, "B2GP-PLYP-D3(BJ)": 3.39, "CCSD(T)": 3.35}], "agreement": {"margin": 0.05, "all methods": {"on_each_member's_sign": {"agree": 4, "disagree": 0}, "on_each_pair's_order": {"agree": 5, "disagree": 0, "too_close_to_tell": 1}}, "PBE0-D3(BJ) against ωB97M-V": {"on_each_member's_sign": {"agree": 4, "disagree": 0}, "on_each_pair's_order": {"agree": 5, "disagree": 0, "too_close_to_tell": 1}, "mean_difference": -0.265, "mean_absolute_difference_as_percent_of_the_mean_size": 9.1, "mean_absolute_difference_in_changes_between_members_as_percent_of_their_mean_size": 7.5}, "r²SCAN-D4 against ωB97M-V": {"on_each_member's_sign": {"agree": 4, "disagree": 0}, "on_each_pair's_order": {"agree": 5, "disagree": 0, "too_close_to_tell": 1}, "mean_difference": -0.342, "mean_absolute_difference_as_percent_of_the_mean_size": 11.7, "mean_absolute_difference_in_changes_between_members_as_percent_of_their_mean_size": 14.6}, "B2GP-PLYP-D3(BJ) against ωB97M-V": {"on_each_member's_sign": {"agree": 4, "disagree": 0}, "on_each_pair's_order": {"agree": 5, "disagree": 0, "too_close_to_tell": 1}, "mean_difference": 0.085, "mean_absolute_difference_as_percent_of_the_mean_size": 2.9, "mean_absolute_difference_in_changes_between_members_as_percent_of_their_mean_size": 2.5}, "CCSD(T) against ωB97M-V": {"on_each_member's_sign": {"agree": 4, "disagree": 0}, "on_each_pair's_order": {"agree": 5, "disagree": 0, "too_close_to_tell": 1}, "mean_difference": 0.035, "mean_absolute_difference_as_percent_of_the_mean_size": 1.2, "mean_absolute_difference_in_changes_between_members_as_percent_of_their_mean_size": 5.0}}}]}